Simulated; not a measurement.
{"material": "amorphous Al₀.₇Y₀.₃O₀.₉₁N₀.₃₉ on 4H-SiC", "family": "amorphous insulators on GaN and silicon carbide", "design": {"channel": "4H-SiC", "host": "Al", "guest": "Y", "share": 0.3, "nitrogen": 0.3}, "what": "one cell of amorphous Al₀.₇Y₀.₃O₀.₉₁N₀.₃₉", "formula": "Al37Y16N21O48", "method": "Quenched from the melt with the learned potential PET-MAD, which also gave the vibrations, and relaxed with its cell in r²SCAN (our DFT code). The gap with vibrations is from one snapshot, so its difference from the gap at rest is noisy. A gap is at Γ. It passes over one filled level for every 20 anions, and up to as many empty ones that are spread over fewer than ten atoms. The optical permittivity is from r²SCAN in VASP.", "check_against_measurements": {"summary": "Barriers for holes were compared with 18 photoemission values from three groups, mostly of simple oxides on GaN. A change of insulator within one group's values was 0.63 eV off, against 1.03 eV for predicting no change, but among the metal oxides alone it was hardly better than predicting no change. Barriers for electrons failed the same check (1.6 eV off, no better than no change), and oxynitrides, the interface's own dipole and the other properties are unchecked.", "properties": {"barrier for holes": {"bar": "missed, with an error in a change of 0.63 eV, where 0.5 was allowed and predicting no change gives 1.03", "least_change_taken_as_resolved": "0.65 eV"}}, "failed": {"barrier for electrons": "an error in a change of 1.63 eV, against a bar of 0.50 and 1.60 for predicting no change"}}, "known_limit": "Against 12 measured cases on GaN and SiC, ten of this method's conduction edges were within about 0.8 eV, as often high as low. MgO's was about 3 eV too low, and that of an oxide of Al and Ti 1.5 eV too high. So a change in the barrier for electrons between insulators was no better than predicting none.", "caveats": ["By our own rule, a cell is partly crystallised if its cations' strongest Bragg peak is over half a perfect crystal's. Glassy ones have 0.15 to 0.4 of it, and some lie between.", "The hybrid's gaps of these glasses can miss those of real films by about 2 eV either way. Silica's is 9.9 eV against a measured 8.9 (Afanas'ev and Stesmans, 2000), and MgO's barriers on GaN are 2.3 eV for holes and 0.1 for electrons, against a measured 1.2 and 2.8 (Supardan and colleagues, 2019)."], "quench_ps": 13.8, "partly_crystallised": false, "gap_ev": {"r2scan": 3.384, "hse06": 4.221, "dielectric_dependent_pbe0": 5.213, "dielectric_dependent_pbe0_with_vibrations": 4.98}, "cations": {"Al": {"anions_around": 4.081, "median_bond_angstrom": 1.817}, "Y": {"anions_around": 6.438, "median_bond_angstrom": 2.359}}, "largest_force_left_ev_angstrom": 0.055, "structure_from_learned_potential": {"lattice_angstrom": [[11.627, 0.0, 0.0], [0.0, 11.627, 0.0], [0.0, 0.0, 11.627]], "sites_fractional": [["O", 0.3681, 0.9611, 0.5058], ["Y", 0.6974, 0.1892, 0.1851], ["O", 0.1526, 0.142, 0.828], ["Al", 0.0903, 0.4587, 0.8334], ["Y", 0.8739, 0.6177, 0.9334], ["Al", 0.6346, 0.155, 0.5215], ["Al", 0.49, 0.5104, 0.4423], ["O", 0.9626, 0.5206, 0.7708], ["N", 0.1138, 0.462, 0.2174], ["O", 0.6141, 0.1568, 0.872], ["Al", 0.3195, 0.6185, 0.8567], ["Al", 0.3048, 0.1092, 0.8186], ["Y", 0.5883, 0.9717, 0.9384], ["Al", 0.685, 0.7333, 0.0978], ["O", 0.8041, 0.6578, 0.1563], ["O", 0.7428, 0.4754, 0.8765], ["Al", 0.3359, 0.2915, 0.4675], ["O", 0.6318, 0.899, 0.7753], ["Al", 0.721, 0.7783, 0.781], ["O", 0.4972, 0.6172, 0.5444], ["O", 0.0091, 0.2573, 0.1581], ["Al", 0.212, 0.5729, 0.1695], ["Al", 0.6172, 0.3384, 0.4258], ["Y", 0.8909, 0.92, 0.0764], ["Al", 0.1296, 0.718, 0.9442], ["Al", 0.3179, 0.366, 0.7327], ["Al", 0.4538, 0.6848, 0.0587], ["Y", 0.407, 0.1931, 0.0253], ["O", 0.1255, 0.6733, 0.0892], ["O", 0.454, 0.6102, 0.926], ["O", 0.4122, 0.7625, 0.3384], ["O", 0.3779, 0.7767, 0.6876], ["Al", 0.7779, 0.3845, 0.9965], ["O", 0.1422, 0.8693, 0.4449], ["O", 0.5802, 0.629, 0.1223], ["N", 0.2438, 0.9066, 0.1226], ["O", 0.2237, 0.1618, 0.0867], ["Al", 0.9648, 0.144, 0.2581], ["O", 0.7286, 0.0446, 0.5142], ["N", 0.6278, 0.4854, 0.3711], ["N", 0.2704, 0.7758, 0.8984], ["O", 0.9883, 0.9749, 0.7248], ["Al", 0.4785, 0.1225, 0.2983], ["Al", 0.5328, 0.2278, 0.7622], ["Al", 0.759, 0.5548, 0.4329], ["Al", 0.7674, 0.1398, 0.8658], ["N", 0.8913, 0.4755, 0.0676], ["Y", 0.9822, 0.6431, 0.2675], ["O", 0.2607, 0.6627, 0.5166], ["O", 0.2565, 0.9882, 0.718], ["N", 0.534, 0.0913, 0.1376], ["O", 0.8232, 0.5029, 0.5667], ["O", 0.0764, 0.3756, 0.9606], ["Y", 0.7182, 0.9046, 0.3906], ["Al", 0.5364, 0.9299, 0.1727], ["O", 0.3763, 0.5255, 0.3466], ["Al", 0.313, 0.662, 0.371], ["Al", 0.1299, 0.7461, 0.5346], ["Y", 0.2208, 0.0487, 0.4472], ["O", 0.604, 0.3577, 0.734], ["N", 0.6033, 0.1965, 0.3611], ["O", 0.7094, 0.2897, 0.5369], ["N", 0.9988, 0.6605, 0.5099], ["O", 0.0323, 0.0301, 0.0506], ["O", 0.1734, 0.3277, 0.4466], ["Al", 0.9227, 0.598, 0.6412], ["O", 0.8571, 0.5006, 0.3228], ["O", 0.2961, 0.2699, 0.6109], ["N", 0.99, 0.7784, 0.9148], ["N", 0.6825, 0.3818, 0.1281], ["O", 0.7802, 0.0153, 0.9506], ["O", 0.1625, 0.376, 0.7321], ["Al", 0.9867, 0.8272, 0.7646], ["O", 0.8239, 0.1697, 0.7289], ["N", 0.3854, 0.2522, 0.8254], ["N", 0.7484, 0.7085, 0.4591], ["Al", 0.3682, 0.6395, 0.6238], ["Al", 0.2572, 0.8371, 0.7537], ["O", 0.6841, 0.8694, 0.1708], ["O", 0.6401, 0.6718, 0.7063], ["Al", 0.1145, 0.0496, 0.7154], ["O", 0.8351, 0.2507, 0.9494], ["O", 0.3523, 0.593, 0.125], ["N", 0.8635, 0.7482, 0.6962], ["O", 0.5354, 0.1365, 0.6364], ["Y", 0.7999, 0.356, 0.6926], ["Al", 0.0226, 0.9157, 0.3541], ["Al", 0.6208, 0.7149, 0.5574], ["O", 0.4693, 0.3661, 0.4851], ["Y", 0.5027, 0.469, 0.1901], ["Al", 0.1565, 0.032, 0.1421], ["Al", 0.4545, 0.874, 0.4223], ["Al", 0.7818, 0.5001, 0.1826], ["N", 0.3419, 0.1802, 0.3557], ["N", 0.0932, 0.0564, 0.2918], ["N", 0.5742, 0.8558, 0.5199], ["Y", 0.8993, 0.0947, 0.5598], ["Al", 0.022, 0.4035, 0.1037], ["O", 0.1265, 0.7879, 0.687], ["N", 0.0033, 0.8272, 0.2255], ["Al", 0.1344, 0.287, 0.6021], ["N", 0.3641, 0.5233, 0.7314], ["N", 0.4808, 0.8389, 0.0554], ["O", 0.1072, 0.1291, 0.5868], ["Y", 0.0329, 0.1902, 0.9656], ["O", 0.1905, 0.6805, 0.2848], ["Al", 0.1539, 0.7989, 0.1824], ["Y", 0.985, 0.3795, 0.4197], ["O", 0.9825, 0.321, 0.5951], ["O", 0.7256, 0.7455, 0.9413], ["Y", 0.5679, 0.5266, 0.8004], ["Al", 0.3379, 0.8924, 0.9972], ["O", 0.3817, 0.3356, 0.146], ["O", 0.9223, 0.2123, 0.387], ["Al", 0.8803, 0.7743, 0.527], ["Y", 0.4865, 0.9466, 0.6576], ["Y", 0.2212, 0.284, 0.2334], ["O", 0.8421, 0.0694, 0.2057], ["O", 0.5154, 0.9684, 0.3187], ["O", 0.1717, 0.5768, 0.8834], ["N", 0.9043, 0.9146, 0.4587], ["N", 0.3917, 0.0186, 0.9113]]}, "structure_after_r2scan": {"lattice_angstrom": [[11.659, -0.136, 0.354], [-0.136, 11.773, 0.169], [0.354, 0.169, 11.36]], "sites_fractional": [["O", 0.3595, 0.947, 0.5283], ["Y", 0.7063, 0.1791, 0.1631], ["O", 0.1529, 0.1449, 0.8295], ["Al", 0.0942, 0.4655, 0.83], ["Y", 0.8675, 0.6177, 0.9331], ["Al", 0.6437, 0.1585, 0.5113], ["Al", 0.5079, 0.5164, 0.4282], ["O", 0.9667, 0.5247, 0.7764], ["N", 0.1061, 0.4542, 0.2193], ["O", 0.6131, 0.1576, 0.8709], ["Al", 0.3253, 0.6362, 0.8345], ["Al", 0.3034, 0.1072, 0.8233], ["Y", 0.5815, 0.9784, 0.9687], ["Al", 0.6784, 0.7247, 0.1039], ["O", 0.7905, 0.6515, 0.1656], ["O", 0.7376, 0.4787, 0.8809], ["Al", 0.3417, 0.2908, 0.4564], ["O", 0.6364, 0.905, 0.791], ["Al", 0.717, 0.7817, 0.7886], ["O", 0.5079, 0.6207, 0.5324], ["O", 0.9943, 0.2525, 0.1594], ["Al", 0.2059, 0.5675, 0.1678], ["Al", 0.6267, 0.3379, 0.4056], ["Y", 0.8972, 0.9117, 0.072], ["Al", 0.1273, 0.7162, 0.9435], ["Al", 0.3194, 0.3624, 0.7297], ["Al", 0.448, 0.6788, 0.0441], ["Y", 0.4094, 0.1952, 0.0213], ["O", 0.1183, 0.6688, 0.0931], ["O", 0.4554, 0.6229, 0.9047], ["O", 0.4278, 0.778, 0.3282], ["O", 0.3657, 0.748, 0.7002], ["Al", 0.7727, 0.3915, 0.0046], ["O", 0.15, 0.8646, 0.4302], ["O", 0.5686, 0.623, 0.1112], ["N", 0.2399, 0.9098, 0.1289], ["O", 0.2193, 0.1617, 0.0796], ["Al", 0.9584, 0.1365, 0.2683], ["O", 0.7358, 0.0501, 0.5165], ["N", 0.6492, 0.4909, 0.3572], ["N", 0.2657, 0.784, 0.9007], ["O", 0.9888, 0.9749, 0.7336], ["Al", 0.4851, 0.1242, 0.2864], ["Al", 0.5347, 0.2262, 0.7596], ["Al", 0.7682, 0.5599, 0.4436], ["Al", 0.7638, 0.1448, 0.8757], ["N", 0.8841, 0.4785, 0.0806], ["Y", 0.9655, 0.638, 0.2405], ["O", 0.2692, 0.6678, 0.5072], ["O", 0.2526, 0.9885, 0.7276], ["N", 0.5378, 0.1087, 0.1266], ["O", 0.813, 0.5138, 0.5856], ["O", 0.0714, 0.3798, 0.9607], ["Y", 0.7371, 0.9188, 0.3847], ["Al", 0.5032, 0.8663, 0.2086], ["O", 0.3967, 0.5418, 0.3374], ["Al", 0.3252, 0.669, 0.3574], ["Al", 0.1335, 0.7441, 0.5284], ["Y", 0.2278, 0.0431, 0.4461], ["O", 0.6075, 0.3561, 0.7306], ["N", 0.6098, 0.1933, 0.3536], ["O", 0.7127, 0.2963, 0.5239], ["N", 0.0004, 0.6631, 0.5149], ["O", 0.0303, 0.0317, 0.0501], ["O", 0.1841, 0.3305, 0.4382], ["Al", 0.9226, 0.6004, 0.6491], ["O", 0.8654, 0.4974, 0.335], ["O", 0.2993, 0.2734, 0.605], ["N", 0.9884, 0.7783, 0.9227], ["N", 0.6723, 0.3779, 0.1371], ["O", 0.7749, 0.0296, 0.9773], ["O", 0.164, 0.3764, 0.7305], ["Al", 0.9862, 0.8269, 0.7664], ["O", 0.8326, 0.1714, 0.7368], ["N", 0.3851, 0.2486, 0.8208], ["N", 0.756, 0.7134, 0.458], ["Al", 0.3707, 0.6278, 0.6113], ["Al", 0.2528, 0.8379, 0.7488], ["O", 0.6588, 0.8488, 0.1872], ["O", 0.6349, 0.6843, 0.7083], ["Al", 0.1154, 0.0524, 0.7206], ["O", 0.8244, 0.2552, 0.9625], ["O", 0.3453, 0.5816, 0.1109], ["N", 0.8626, 0.7472, 0.7064], ["O", 0.5413, 0.1361, 0.634], ["Y", 0.7993, 0.3518, 0.6867], ["Al", 0.0271, 0.9149, 0.3542], ["Al", 0.6249, 0.7238, 0.5558], ["O", 0.4754, 0.3703, 0.4581], ["Y", 0.4923, 0.4603, 0.1782], ["Al", 0.1527, 0.032, 0.1395], ["Al", 0.4572, 0.8821, 0.4366], ["Al", 0.7618, 0.4922, 0.2084], ["N", 0.3452, 0.178, 0.3489], ["N", 0.0921, 0.0589, 0.2936], ["N", 0.5783, 0.8635, 0.5225], ["Y", 0.9052, 0.0892, 0.5668], ["Al", 0.0122, 0.4011, 0.1074], ["O", 0.1256, 0.7919, 0.6821], ["N", 0.9996, 0.8243, 0.2282], ["Al", 0.1384, 0.2907, 0.5994], ["N", 0.3698, 0.5148, 0.7235], ["N", 0.4656, 0.8307, 0.0607], ["O", 0.1118, 0.1322, 0.5873], ["Y", 0.028, 0.1955, 0.9661], ["O", 0.2029, 0.6782, 0.2788], ["Al", 0.1524, 0.795, 0.1868], ["Y", 0.9958, 0.3791, 0.4103], ["O", 0.9894, 0.3308, 0.5947], ["O", 0.727, 0.7481, 0.9489], ["Y", 0.5691, 0.5239, 0.7896], ["Al", 0.3332, 0.8919, 0.9971], ["O", 0.3684, 0.3382, 0.1343], ["O", 0.9289, 0.2095, 0.398], ["Al", 0.8838, 0.7735, 0.5297], ["Y", 0.5013, 0.9529, 0.6744], ["Y", 0.214, 0.275, 0.231], ["O", 0.837, 0.0507, 0.2312], ["O", 0.4988, 0.9746, 0.3161], ["O", 0.1746, 0.5864, 0.8698], ["N", 0.9116, 0.9173, 0.4693], ["N", 0.3959, 0.018, 0.909]]}, "run_times": ["r²SCAN and HSE06 on the channel's crystal in our DFT code (8 atoms): 8 s on 16 vCPUs (Intel Xeon).", "melt, quench and vibrations of the glass with PET-MAD, 6 runs (122 atoms): 3,334 to 5,099 s each on 4 vCPUs (AMD EPYC).", "r²SCAN relaxation of the glass in our DFT code, 6 runs (122 atoms): 118 to 398 s each on 16 vCPUs (AMD EPYC, Intel Xeon).", "levels of the glass in our DFT code, once with HSE06 and twice with dielectric-dependent PBE0, 6 runs (122 atoms): 185 to 794 s each on 16 vCPUs (AMD EPYC, Intel Xeon).", "melt and quench of the insulator on the channel with PET-MAD, 10 runs (294 atoms): 912 to 1,778 s each on 16 vCPUs (AMD EPYC, Intel Xeon).", "r²SCAN relaxation of the stack in our DFT code, 10 runs (390 atoms): 151 to 631 s each on 16 vCPUs (AMD EPYC, Intel Xeon)."]}